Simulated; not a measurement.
{"material": "amorphous Nb₅₀Ti₅₀ oxide", "family": "optical oxide films and glasses", "design": {"base": "Nb", "second": "Ti", "second_percent": 50, "third": null, "third_percent": 0, "fourth": null, "fourth_percent": 0}, "nominal_atomic_percent": {"Nb": 15.38, "O": 69.23, "Ti": 15.38}, "method": "One cell of this glass, which learned potentials quenched from the melt and DFT then relaxed. One cell's values scatter about the glass's. Springs kept the hot anions from pairing. So fast a quench leaves more disorder than a real glass has, and the composition may really crystallise or unmix. VASP then calculated the cells in r²SCAN+rVV10 at one k-point, without spin. A cell counts as relaxed if no force is over 0.15 eV/Å. A learned potential proposes how the ions follow a strain or a field, and directions in which it slides are pinned. That can leave one cell's modulus a fifth too high. The moduli are Voigt's averages, an upper bound. Neighbours are counted within 1.32 times the cation's usual distance to its three nearest anions, and their means are over the cations. The mean bond length averages each kind of bond's median. The formation energy is from the elements' crystals and molecules, whose runs had their own cutoff and k-meshes, with no correction. The electrons' responses are plain r²SCAN's. The spectrum is of independent electrons on a finer mesh, with the empty bands raised by HSE06's shift. Tauc's line is fitted where α is 30,000 to 200,000 per cm, and no gap is given where it ends well below the cells' lowest transitions. The index is at 633 nm, from ε∞ in a finite field, with that spectrum's dispersion.", "check_against_measurements": {"summary": "Against measurements on dense films and bulk glasses of oxides and oxynitrides, this method's mean error, and its root-mean-square error in a change, were: density 1% low and 5% (45 cases); Young's modulus 18% low and 21% (29 cases); index 1% high and 3% (34 cases); dielectric constant κ 3% low and 37% (76 cases); Tauc gap 13% low and 23% (31 cases, and 1 with no value). Over amorphous materials of all sorts, they were 1% high and 2% for 50 bond lengths, and 1% high and 13% for 53 coordination numbers. No formation energy or thermal conductivity was compared.", "properties": {"density": {"bar": "met", "least_change_taken_as_resolved": "12%"}, "Young's modulus": {"bar": "missed, with an error in a change of 21% (23% among films), against a bar of 11% and 64% for predicting no change", "least_change_taken_as_resolved": "26%"}, "refractive index": {"bar": "missed, with an error in a change of 4.1% among films, against a bar of 3.5% and 19% for predicting no change", "least_change_taken_as_resolved": "7%"}, "dielectric constant κ": {"bar": "missed, with an error in a change of 37% (45% among films), against a bar of 15% and 90% for predicting no change", "least_change_taken_as_resolved": "57%"}, "Tauc gap": {"bar": "missed, with an error in a change of 23%, against a bar of 9% and 39% for predicting no change", "least_change_taken_as_resolved": "26%"}, "mean bond length": {"bar": "missed, with an error in a change of 2.7% among films, against a bar of 2% and 22% for predicting no change", "least_change_taken_as_resolved": "4%"}, "mean coordination number": {"bar": "missed, with an error in a change of 13% (15% among films), against a bar of 10% and 69% for predicting no change", "least_change_taken_as_resolved": "17%"}}}, "atoms_in_the_cell": {"Nb": 16, "O": 72, "Ti": 16}, "density_g_per_cm3": 4.393, "youngs_modulus_gpa": 100.181, "mean_coordination": 5.625, "mean_bond_length_angstrom": 1.944, "formation_energy_ev_per_atom": -3.051, "bulk_modulus_gpa": 76.342, "shear_modulus_gpa": 39.094, "failures": [], "structure_from_the_learned_potential": {"cubic_cell_side_angstrom": 10.874, "positions_angstrom": {"Nb": [[1.503, 5.796, 1.618], [0.136, 8.51, 5.345], [4.581, 5.221, 3.951], [6.313, 0.417, 6.664], [0.3, 10.03, 8.279], [6.898, 8.16, 0.247], [10.025, 0.46, 0.625], [9.035, 5.989, 10.219], [1.425, 6.678, 8.708], [0.729, 3.256, 9.551], [6.647, 1.195, 10.068], [0.462, 2.2, 6.392], [8.467, 3.666, 8.155], [7.944, 5.132, 2.192], [1.889, 10.694, 2.916], [10.745, 3.019, 3.451]], "O": [[1.344, 4.128, 0.64], [0.056, 1.951, 10.813], [0.919, 4.868, 3.166], [3.232, 0.797, 1.456], [9.303, 4.146, 3.168], [7.356, 7.054, 6.59], [0.992, 10.396, 0.998], [8.171, 0.823, 0.368], [3.487, 9.022, 0.082], [4.881, 5.701, 7.51], [0.945, 8.556, 9.641], [3.843, 3.311, 3.715], [4.614, 0.729, 9.921], [5.812, 4.677, 5.146], [6.341, 9.904, 10.847], [0.42, 3.912, 5.286], [6.794, 9.946, 5.717], [0.695, 10.109, 4.152], [9.801, 4.157, 9.822], [8.423, 4.322, 6.121], [0.663, 7.446, 1.392], [5.939, 1.246, 1.211], [2.97, 5.376, 5.008], [8.493, 7.88, 10.191], [5.403, 1.874, 5.556], [4.279, 0.17, 7.259], [7.824, 6.171, 3.781], [10.405, 8.673, 7.259], [2.527, 2.314, 10.23], [7.789, 1.68, 6.361], [5.779, 7.716, 9.28], [5.03, 9.644, 2.362], [1.666, 4.808, 8.962], [4.859, 7.17, 3.916], [3.176, 6.179, 2.29], [6.766, 0.133, 8.512], [2.198, 10.547, 8.608], [3.961, 2.87, 7.998], [7.508, 8.267, 2.012], [5.824, 5.041, 2.383], [10.705, 0.482, 7.017], [1.336, 1.98, 2.625], [6.539, 3.528, 7.525], [2.228, 2.044, 5.831], [10.466, 6.53, 9.096], [9.334, 8.89, 4.573], [10.075, 10.551, 9.705], [4.091, 3.536, 1.187], [7.5, 0.173, 3.193], [9.558, 1.798, 2.207], [10.357, 1.741, 4.765], [3.312, 0.338, 4.033], [1.796, 9.285, 6.379], [9.603, 9.95, 1.93], [7.815, 5.302, 8.861], [1.226, 7.394, 4.334], [7.419, 3.497, 1.254], [7.21, 5.933, 0.442], [5.883, 3.053, 10.032], [2.38, 6.636, 10.629], [1.42, 6.435, 6.885], [3.154, 7.811, 8.537], [10.362, 3.281, 7.702], [8.111, 2.197, 9.16], [9.54, 5.722, 1.168], [5.144, 7.377, 0.923], [10.14, 6.578, 5.546], [4.695, 8.445, 6.588], [7.216, 2.77, 3.746], [4.751, 5.322, 10.111], [2.537, 8.974, 2.5], [1.456, 2.084, 8.212]], "Ti": [[8.37, 9.488, 3.116], [2.612, 2.578, 1.124], [4.73, 10.728, 0.936], [4.232, 8.016, 2.482], [3.728, 1.935, 4.798], [6.975, 3.1, 5.5], [3.298, 9.363, 7.319], [3.321, 1.281, 8.692], [8.415, 6.096, 5.504], [5.604, 4.332, 0.565], [5.756, 7.257, 7.432], [1.222, 5.679, 5.14], [7.609, 1.74, 2.276], [5.107, 4.145, 8.481], [4.109, 7.277, 10.164], [1.665, 8.734, 0.448]]}}, "structure_relaxed_by_dft": {"cubic_cell_side_angstrom": 10.877, "positions_angstrom": {"Nb": [[1.482, 5.804, 1.62], [0.11, 8.522, 5.338], [4.577, 5.217, 3.947], [6.309, 0.4, 6.668], [0.296, 10.033, 8.255], [6.882, 8.16, 0.246], [10.039, 0.46, 0.613], [9.025, 5.999, 10.222], [1.427, 6.689, 8.705], [0.731, 3.277, 9.563], [6.66, 1.199, 10.061], [0.486, 2.223, 6.401], [8.479, 3.671, 8.159], [7.953, 5.153, 2.198], [1.89, 10.708, 2.926], [10.736, 3.009, 3.449]], "O": [[1.345, 4.136, 0.644], [0.055, 1.959, 10.812], [0.894, 4.874, 3.17], [3.253, 0.804, 1.469], [9.287, 4.123, 3.155], [7.358, 7.063, 6.613], [1.001, 10.422, 1.001], [8.173, 0.848, 0.361], [3.498, 9.035, 0.09], [4.881, 5.717, 7.519], [0.949, 8.564, 9.621], [3.822, 3.314, 3.677], [4.629, 0.74, 9.934], [5.8, 4.673, 5.152], [6.362, 9.927, 10.856], [0.423, 3.911, 5.305], [6.782, 9.924, 5.729], [0.7, 10.116, 4.174], [9.803, 4.168, 9.835], [8.428, 4.313, 6.13], [0.668, 7.472, 1.39], [5.945, 1.256, 1.219], [2.967, 5.375, 5.009], [8.487, 7.892, 10.207], [5.401, 1.881, 5.57], [4.276, 0.178, 7.269], [7.838, 6.159, 3.806], [10.378, 8.673, 7.246], [2.526, 2.303, 10.246], [7.791, 1.668, 6.345], [5.779, 7.731, 9.292], [5.055, 9.634, 2.354], [1.676, 4.812, 8.963], [4.85, 7.167, 3.918], [3.158, 6.167, 2.29], [6.771, 0.13, 8.514], [2.204, 10.555, 8.628], [3.982, 2.867, 8.001], [7.501, 8.204, 2.017], [5.833, 5.053, 2.385], [10.735, 0.484, 7.0], [1.339, 1.973, 2.631], [6.543, 3.52, 7.531], [2.258, 2.054, 5.848], [10.476, 6.522, 9.108], [9.323, 8.872, 4.538], [10.084, 10.558, 9.7], [4.099, 3.547, 1.156], [7.497, 0.148, 3.173], [9.57, 1.767, 2.208], [10.364, 1.745, 4.774], [3.316, 0.352, 4.035], [1.775, 9.272, 6.43], [9.585, 9.915, 1.878], [7.8, 5.304, 8.866], [1.218, 7.406, 4.333], [7.433, 3.513, 1.271], [7.206, 5.921, 0.427], [5.916, 3.074, 10.035], [2.372, 6.649, 10.637], [1.413, 6.437, 6.884], [3.167, 7.801, 8.55], [10.374, 3.283, 7.722], [8.12, 2.185, 9.137], [9.553, 5.745, 1.165], [5.128, 7.353, 0.922], [10.143, 6.57, 5.545], [4.691, 8.463, 6.597], [7.201, 2.744, 3.748], [4.759, 5.33, 10.103], [2.539, 8.988, 2.503], [1.465, 2.086, 8.216]], "Ti": [[8.359, 9.465, 3.079], [2.63, 2.575, 1.139], [4.736, 10.729, 0.929], [4.229, 8.028, 2.488], [3.739, 1.951, 4.794], [6.975, 3.087, 5.497], [3.299, 9.375, 7.339], [3.309, 1.292, 8.702], [8.416, 6.091, 5.528], [5.628, 4.345, 0.569], [5.753, 7.272, 7.44], [1.216, 5.685, 5.136], [7.602, 1.726, 2.265], [5.121, 4.151, 8.483], [4.109, 7.254, 10.172], [1.668, 8.749, 0.433]]}}, "run_times": ["melt and quench on the learned potential PET-MAD-S 1.6 (with VASP's single points, to correct its pressure), 6 runs (104 atoms): 4,145 to 6,263 s each on 4 vCPUs (AMD EPYC, Intel Xeon).", "r²SCAN+rVV10 relaxation in VASP, 6 runs (104 atoms): 454 to 1,644 s each on 16 vCPUs (AMD EPYC, Intel Xeon).", "r²SCAN response to a field in VASP, 4 runs (104 atoms): 1,837 to 4,402 s each on 16 vCPUs (AMD EPYC, Intel Xeon).", "r²SCAN response to a field in VASP (again, by damped steps, as the Born charges had missed their sum rule) (104 atoms): 4,666 s on 16 vCPUs (AMD EPYC).", "r²SCAN+rVV10 force constants in VASP, 4 runs (104 atoms): 670 to 1,038 s each on 16 vCPUs (AMD EPYC, Intel Xeon).", "r²SCAN+rVV10 elastic constants in VASP, 6 runs (104 atoms): 879 to 4,014 s each on 16 vCPUs (AMD EPYC, Intel Xeon).", "HSE06 levels in VASP, 4 runs (104 atoms): 205 to 499 s each on 16 vCPUs (AMD EPYC, Intel Xeon).", "r²SCAN optical spectrum in VASP, 4 runs (104 atoms): 530 to 1,083 s each on 16 vCPUs (AMD EPYC, Intel Xeon)."]}